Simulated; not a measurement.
{"formula": "CdTl2SnPo4", "space_group": "I-42m", "property": "refractive index and optical absorption", "method": {"name": "r²SCAN+rVV10 by independent particles, moved to HSE06's gap, without excitons, local fields, phonons or spin–orbit coupling", "program": "dft", "known_error": "In our test on PbTe, whose gap spin–orbit coupling nearly closes, this method falsely made it a solar cell of 28% efficiency."}, "notes": ["If p, d or f levels of Tl and Po form a band edge, spin–orbit coupling mixes them, which can brighten a weak or forbidden transition, though not one that parity forbids, and can shrink the spread between polarisations.", "Coordinates of k are in the reciprocal axes of the conventional cell.", "The remaining notes are on the crystal's structure and ground state.", "Nearly all the compounds of Po from which the hull is built are copies of like elements' compounds, so a missing competing phase is likelier than usual.", "Without spin–orbit coupling, the gap in r²SCAN+rVV10 of a compound of Pb, Bi or Po can be far wider than the real one, as it is in PbTe and Bi₂Te₃.", "With spin–orbit coupling a gap in r²SCAN+rVV10 is usually too narrow, so it needn't be nearer the real one than the gap without."], "caution": "Some of these results are doubtful; see the notes after them.", "values": {"refractive_index_at_long_wavelengths": 4.04, "electronic_permittivity": 16.3, "refractive_index_at_589_nm": 4.04, "refractive_index_at_589_nm_by_polarisation": {"across c": 4.04, "along c": 4.06}, "birefringence_at_long_wavelengths": 0.169, "birefringence_at_589_nm": 0.014, "abbe_number": null, "onset_of_direct_absorption_at_1_per_μm_eV": 0.86, "onset_above_band_gap_eV": 0.55, "onset_of_direct_absorption_at_10_per_μm_eV": 1.4, "direct_absorption_at_589_nm_per_μm": 41, "efficiency_of_an_ideal_solar_cell_0.5_μm_thick_by_direct_absorption_percent": 3.7}, "structure": {"cell": {"a": 8.662, "c": 7.314}, "sites": [["Cd", "2a", 0, 0, 0], ["Tl", "4c", 0, 0.5, 0], ["Sn", "2b", 0, 0, 0.5], ["Po", "8i", 0.186, 0.186, 0.2573]], "relaxed_in": "r²SCAN+rVV10", "starting_structure": "a guess, made by putting other elements into another crystal's structure, with its cell estimated from like compounds, by learned potentials and a fit to DFT's volumes"}, "ground_state": {"method": "r²SCAN+rVV10", "program": "dft", "energy_above_hull_meV_per_atom": 0, "magnetic_order": "none"}, "notes_on_the_results": {"notes": ["Spin–orbit coupling takes much of HSE06's least direct gap, so this spectrum, which lacks it, may be far from the real one.", "Every transition is moved up by 0.11 eV, which makes the least direct gap 0.45 eV, as in HSE06. The band gap in HSE06 is 0.30 eV, and without phonons nothing is absorbed between the two.", "The transition across r²SCAN+rVV10's least direct gap, at a point near k = (0, 0, 0.86), is forbidden or nearly so: its Kane energy 2|p|²/m is under 0.01 eV. The first transition at that point whose mean Kane energy is 1 eV or more lies 0.63 eV higher.", "Direct absorption that is under 1 per μm, but can still matter in a thick piece, begins at the least direct gap of 0.45 eV.", "Some polarisation reaches 1 per μm at 0.82 eV, and at 1.15 eV all of them do, a spread of 0.33 eV. By axis, it is first reached at 0.82 eV across c and 1.15 eV along c.", "Up to 7 eV, the mean ε₂, smoothed by 0.1 eV, has peaks of 18 at 1.9 eV, 18 at 2.8 eV and 18 at 3.6 eV.", "Light of 589 nm lies above the direct gap, so the index there is the real part of a complex one, which we haven't tested and which can change fast with the wavelength. The mean index doesn't rise from 656 nm to 486, where it is 4.63 and 3.84, so it has no Abbe number.", "Sunlight (AM1.5G) offers 68.9 mA/cm² above the band gap of 0.30 eV, of which a film 500 nm thick on a mirror, with no reflection at its front, absorbs 52.6 by direct transitions. With only the radiative loss of a perfect absorber with that gap, a film's efficiency would be 3.7%.", "Spin–orbit coupling, which is left out, narrows the least direct gap by 0.31 eV, and may move the onsets by as much. A solar cell's efficiency could be far from this one.", "Spin–orbit coupling may invert these bands, which would make this spectrum's edge false.", "The onsets share the error of HSE06's gap. In our tests on 27 semiconductors to which it gave under 1 eV, HSE06 missed the measured gap by 0.2 eV on average."]}, "run_times": {"this_property": ["HSE06 single point with band energies, 3 runs (8 atoms, 4×4×4 k-mesh): from 79 s (bands at 6 k-points) to 2.0 min (bands at 9 k-points) on 16 vCPUs (Intel Xeon), summing to 4.8 min.", "r²SCAN+rVV10 single point with independent-particle optics, 2 runs (8 atoms, 5×5×5 k-mesh): 37 s (1 k-point for the optics, 12 empty bands) and 6.1 min (48 empty bands, k·p interpolation between the k-points) on 4 vCPUs (Intel Xeon).", "Together these used 1.7 vCPU-hours."]}}